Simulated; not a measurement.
{"formula": "ZnVO3", "space_group": "Cmcm", "property": "infrared spectrum", "method": {"name": "PBEsol+U (U = 2.4 eV on V), from the harmonic vibrations at Γ and the Born charges", "program": "dft", "known_error": "In our tests of r²SCAN on 200 measured infrared and Raman lines of 41 crystals, half of the frequencies were within 1.6% and nine in ten within 7%, soft ones worst, but no intensity was compared with a measurement; none of those tests was in PBEsol+U."}, "notes": ["By symmetry, the optical modes are 4Ag + 5B1g + 2B2g + 4B3g, seen in Raman spectra alone; 4B1u + 4B2u + 3B3u, seen in infrared spectra alone; and Au, seen in neither.", "The lines are at their harmonic, transverse frequencies. Stability away from Γ wasn't calculated. Only some are described one by one, mostly the strongest. Intensities are areas, averaged over directions and for a mole of the formula as it's written. A relative one has the largest as 100, and is null where symmetry forbids the line. Brackets give the direction of the field that is absorbed. Only the main shares of the kinetic energy are given. A line with no motion named may still stretch bonds.", "The remaining notes are on the crystal's structure and ground state.", "r²SCAN+U can choose the wrong magnetic order, or give one to a crystal that really has none.", "A U can give moments to a compound with one d electron that really has none, as it does the metal SrVO₃, and VO₂, whose ions really pair."], "caution": "Some of these results are doubtful; see the notes after them.", "structure": {"cell": {"a": 5.267, "b": 10.139, "c": 5.217}, "sites": [["Zn", "4c", 0, 0.0775, 0.25], ["V", "4c", 0, 0.4281, 0.25], ["O", "4c", 0, 0.2653, 0.25], ["O", "8e", 0.2639, 0, 0]], "relaxed_in": "r²SCAN+U (U = 1 eV on V)", "starting_structure": "a guess, made by putting other elements into another crystal's structure, and relaxing or resizing it with learned potentials"}, "values": {"infrared_active_lines": 11, "strongest_line_cm-1": 502, "its_intensity_km_per_mol": 1159, "total_intensity_km_per_mol": 3457, "highest_polar_longitudinal_frequency_cm-1": 1049, "lines": [{"frequency_cm-1": 81, "symmetry": "B1g", "relative_intensity": null, "raman_active": true, "kinetic_energy": "O 74%, Zn 15%"}, {"frequency_cm-1": 117, "symmetry": "B1u (∥ c)", "relative_intensity": 4, "raman_active": false, "kinetic_energy": "O 47%, Zn 42%"}, {"frequency_cm-1": 175, "symmetry": "B3u (∥ a)", "relative_intensity": 5, "raman_active": false, "kinetic_energy": "O 84%, Zn 16%"}, {"frequency_cm-1": 276, "symmetry": "B3u (∥ a)", "relative_intensity": 16, "raman_active": false, "kinetic_energy": "Zn 44%, O 32%, V 23%"}, {"frequency_cm-1": 280, "symmetry": "B2u (∥ b)", "relative_intensity": 10, "raman_active": false, "kinetic_energy": "Zn 60%, V 22%, O 18%"}, {"frequency_cm-1": 457, "symmetry": "B2u (∥ b)", "relative_intensity": 7, "raman_active": false, "kinetic_energy": "O 78%, V 22%"}, {"frequency_cm-1": 502, "symmetry": "B1u (∥ c)", "relative_intensity": 100, "raman_active": false, "kinetic_energy": "O 66%, V 33%", "motion": "stretches V–O"}, {"frequency_cm-1": 558, "symmetry": "B3u (∥ a)", "relative_intensity": 57, "raman_active": false, "kinetic_energy": "O 54%, V 46%", "motion": "stretches V–O"}, {"frequency_cm-1": 950, "symmetry": "B2u (∥ b)", "relative_intensity": 93, "raman_active": false, "kinetic_energy": "O 80%, V 19%", "motion": "stretches V–O"}, {"frequency_cm-1": 970, "symmetry": "Ag", "relative_intensity": null, "raman_active": true, "kinetic_energy": "O 80%, V 20%", "motion": "stretches V–O"}], "all_absorbing_lines_cm-1": [117, 175, 212, 276, 280, 303, 457, 502, 558, 678, 950], "their_relative_intensities": [4, 5, 1, 16, 10, 2, 7, 100, 57, 4, 93]}, "ground_state": {"method": "r²SCAN+U", "program": "dft", "energy_above_hull_meV_per_atom": 5, "magnetic_order": "ferromagnetic", "kind_of_order_is_decided_in_this_method": false}, "notes_on_the_results": {"notes": ["Perturbation theory here doesn't take r²SCAN+U with spin, so the crystal was relaxed again in PBEsol+U, with a U of 2.4 eV on V. These results are for that crystal, and the structure that is given is the one from which it began. The new cell is 0.3% smaller, and its gap on the k-mesh is 2.25 eV.", "The second strongest line, at 950 cm⁻¹, is 93% as strong as the strongest, so a small error could make them change places.", "The Born charges, as means over directions and each element's atoms, are 2.45 for Zn, 3.23 for V and −1.89 for O.", "The remaining notes are on the crystal's structure and ground state.", "The magnetic order is undecided, since the lowest states are too close to rank with confidence.", "The gap depends on the order: in r²SCAN+U and on the same k-points, another state, with opposed spins and no net moment, has a gap that is 0.19 eV wider."]}, "run_times": {"this_property": ["PBEsol+U single point, 5 runs (10 atoms, spin-polarised): from 4 s (36 k-points, light settings) to 30 s (300 k-points) on 4 vCPUs, summing to 62 s.", "PBEsol+U search for the lowest filling of the orbitals, 2 runs (10 atoms, 3×3×3 k-mesh, spin-polarised, light settings): 5 to 7 s each on 4 vCPUs.", "PBEsol+U relaxation (10 atoms, 72 k-points, spin-polarised, 6 steps): 48 s on 4 vCPUs (Intel Xeon).", "PBEsol+U single point with band energies (10 atoms, 300 k-points, bands at 91 k-points, spin-polarised): 12 s on 16 vCPUs (AMD EPYC).", "PBEsol+U single point with band energies, 2 runs (10 atoms, 300 k-points, spin-polarised): 17 s (bands at 42 k-points) and 22 s (bands at 7 k-points) on 4 vCPUs (AMD EPYC).", "PBEsol+U DFPT Γ-point phonons, permittivity and Born charges with their ground state (10 atoms, 5×5×5 k-mesh, 6×6×6 k-mesh for the field's response in a reduced basis, spin-polarised): 2.8 min on 16 vCPUs (Intel Xeon).", "Together these used 58 vCPU-minutes."]}}